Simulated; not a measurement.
{"material": "amorphous AlGaO₃ on GaN", "family": "amorphous insulators on GaN and silicon carbide", "design": {"channel": "GaN", "host": "Ga", "guest": "Al", "share": 0.5, "nitrogen": 0}, "what": "one cell of amorphous AlGaO₃", "formula": "Al25Ga25O75", "method": "Quenched from the melt with the learned potential PET-MAD, which also gave the vibrations, and relaxed with its cell in r²SCAN (our DFT code). The gap with vibrations is from one snapshot, so its difference from the gap at rest is noisy. A gap is at Γ. It passes over one filled level for every 20 anions, and up to as many empty ones that are spread over fewer than ten atoms. The optical permittivity is from r²SCAN in VASP.", "check_against_measurements": {"summary": "Barriers for holes were compared with 18 photoemission values from three groups, mostly of simple oxides on GaN. A change of insulator within one group's values was 0.63 eV off, against 1.03 eV for predicting no change, but among the metal oxides alone it was hardly better than predicting no change. Barriers for electrons failed the same check (1.6 eV off, no better than no change), and oxynitrides, the interface's own dipole and the other properties are unchecked.", "properties": {"barrier for holes": {"bar": "missed, with an error in a change of 0.63 eV, where 0.5 was allowed and predicting no change gives 1.03", "least_change_taken_as_resolved": "0.65 eV"}}, "failed": {"barrier for electrons": "an error in a change of 1.63 eV, against a bar of 0.50 and 1.60 for predicting no change"}}, "caveats": ["The hybrid's gaps of these glasses can miss those of real films by about 2 eV either way. Silica's is 9.9 eV against a measured 8.9 (Afanas'ev and Stesmans, 2000), and MgO's barriers on GaN are 2.3 eV for holes and 0.1 for electrons, against a measured 1.2 and 2.8 (Supardan and colleagues, 2019)."], "caution": "Some of these results are doubtful; see the notes after them.", "quench_ps": 15.0, "partly_crystallised": false, "density_g_cm3": 3.989, "optical_permittivity_zz": 2.948, "gap_ev": {"r2scan": 3.055, "hse06": 4.183, "dielectric_dependent_pbe0": 5.824, "dielectric_dependent_pbe0_with_vibrations": 5.616}, "cations": {"Al": {"anions_around": 4.56, "median_bond_angstrom": 1.802}, "Ga": {"anions_around": 4.48, "median_bond_angstrom": 1.89}}, "largest_force_left_ev_angstrom": 0.046, "structure_from_learned_potential": {"lattice_angstrom": [[11.483, 0.0, 0.0], [0.0, 11.483, 0.0], [0.0, 0.0, 11.483]], "sites_fractional": [["O", 0.6265, 0.1013, 0.8605], ["O", 0.8558, 0.3424, 0.5686], ["O", 0.0911, 0.4637, 0.4514], ["O", 0.275, 0.6126, 0.5908], ["Al", 0.4224, 0.5967, 0.6433], ["Ga", 0.2329, 0.0285, 0.22], ["Al", 0.3808, 0.9576, 0.412], ["Al", 0.9461, 0.4021, 0.2263], ["O", 0.4729, 0.7088, 0.1907], ["O", 0.7202, 0.172, 0.6089], ["Ga", 0.777, 0.661, 0.9035], ["Ga", 0.9686, 0.4652, 0.5677], ["Ga", 0.8952, 0.2, 0.1119], ["O", 0.6814, 0.7138, 0.5209], ["O", 0.0106, 0.5635, 0.6899], ["O", 0.005, 0.1315, 0.642], ["O", 0.9059, 0.6102, 0.5071], ["Al", 0.3713, 0.5858, 0.1815], ["Al", 0.1543, 0.864, 0.3903], ["Al", 0.3373, 0.96, 0.9832], ["O", 0.629, 0.3192, 0.7685], ["Ga", 0.423, 0.3342, 0.6219], ["Al", 0.6509, 0.2494, 0.9226], ["Al", 0.8074, 0.0568, 0.9205], ["O", 0.3866, 0.0182, 0.8542], ["Al", 0.6195, 0.5916, 0.4511], ["Ga", 0.8724, 0.1756, 0.5661], ["Al", 0.2874, 0.1864, 0.4031], ["O", 0.4676, 0.5959, 0.4768], ["O", 0.6965, 0.6132, 0.3159], ["O", 0.3153, 0.3233, 0.4983], ["O", 0.5207, 0.7141, 0.6694], ["O", 0.8587, 0.8102, 0.8816], ["Al", 0.8053, 0.8674, 0.7367], ["O", 0.514, 0.9006, 0.4475], ["Ga", 0.0352, 0.2517, 0.7506], ["O", 0.1388, 0.2067, 0.4622], ["O", 0.5503, 0.3015, 0.532], ["Al", 0.2122, 0.687, 0.7174], ["Ga", 0.3154, 0.5286, 0.9118], ["O", 0.0602, 0.194, 0.0938], ["O", 0.8191, 0.019, 0.7751], ["O", 0.4694, 0.4646, 0.6977], ["Al", 0.1655, 0.3471, 0.5167], ["Al", 0.9103, 0.919, 0.4664], ["Ga", 0.1086, 0.5554, 0.3155], ["Ga", 0.9462, 0.7075, 0.6347], ["O", 0.356, 0.6313, 0.7951], ["Ga", 0.2597, 0.2878, 0.8773], ["O", 0.0808, 0.7739, 0.0725], ["O", 0.1434, 0.652, 0.8623], ["O", 0.0922, 0.7767, 0.6686], ["O", 0.314, 0.8116, 0.9598], ["O", 0.7124, 0.652, 0.0481], ["O", 0.5352, 0.2329, 0.0197], ["O", 0.8764, 0.0698, 0.4412], ["O", 0.2791, 0.6017, 0.0547], ["O", 0.1074, 0.9318, 0.255], ["Ga", 0.6564, 0.0641, 0.708], ["O", 0.6923, 0.4019, 0.9491], ["Ga", 0.4492, 0.3505, 0.0674], ["Al", 0.1754, 0.2833, 0.1501], ["Ga", 0.4213, 0.7848, 0.8202], ["O", 0.6613, 0.1471, 0.3796], ["O", 0.8851, 0.2698, 0.282], ["O", 0.2364, 0.0242, 0.4151], ["O", 0.2225, 0.0399, 0.6534], ["Al", 0.581, 0.4522, 0.8403], ["O", 0.8882, 0.8178, 0.3502], ["O", 0.719, 0.9681, 0.01], ["O", 0.4441, 0.4557, 0.1809], ["O", 0.6739, 0.5059, 0.5729], ["O", 0.1039, 0.9315, 0.8807], ["O", 0.6657, 0.9083, 0.6722], ["Ga", 0.1619, 0.9109, 0.7351], ["O", 0.953, 0.357, 0.84], ["O", 0.4224, 0.1168, 0.4211], ["O", 0.2918, 0.8151, 0.4384], ["Ga", 0.6411, 0.6876, 0.1771], ["Al", 0.7984, 0.1479, 0.3279], ["O", 0.0606, 0.9352, 0.4905], ["O", 0.8962, 0.3687, 0.0882], ["Al", 0.6741, 0.6361, 0.6674], ["O", 0.9413, 0.5495, 0.2762], ["O", 0.349, 0.2489, 0.7441], ["O", 0.9438, 0.0276, 0.9915], ["O", 0.0917, 0.7249, 0.3254], ["Ga", 0.3234, 0.6597, 0.4395], ["Al", 0.7664, 0.9328, 0.1496], ["Al", 0.0129, 0.812, 0.2161], ["O", 0.8018, 0.7022, 0.721], ["Ga", 0.9706, 0.8616, 0.9805], ["Al", 0.8461, 0.4051, 0.9499], ["Al", 0.1966, 0.7204, 0.9918], ["Al", 0.4872, 0.8693, 0.1877], ["O", 0.105, 0.405, 0.2179], ["O", 0.8172, 0.0731, 0.196], ["O", 0.6533, 0.5828, 0.8118], ["Ga", 0.5802, 0.8304, 0.5646], ["Al", 0.1228, 0.0714, 0.5351], ["O", 0.1935, 0.4353, 0.8617], ["O", 0.2982, 0.8232, 0.7215], ["Ga", 0.6862, 0.3444, 0.6159], ["O", 0.8824, 0.8596, 0.6016], ["O", 0.2739, 0.5855, 0.3058], ["O", 0.9001, 0.5512, 0.9223], ["O", 0.6424, 0.8556, 0.2062], ["O", 0.0936, 0.3578, 0.6476], ["Al", 0.5572, 0.1529, 0.4857], ["Ga", 0.5726, 0.9702, 0.9424], ["O", 0.2283, 0.0332, 0.0583], ["O", 0.5588, 0.8296, 0.8742], ["O", 0.4503, 0.4453, 0.9291], ["Ga", 0.8519, 0.6582, 0.3651], ["O", 0.2854, 0.3018, 0.038], ["O", 0.4689, 0.9588, 0.0638], ["Ga", 0.0388, 0.5127, 0.8394], ["Ga", 0.0957, 0.0793, 0.9724], ["Ga", 0.3696, 0.0882, 0.7158], ["O", 0.8893, 0.8441, 0.1299], ["O", 0.3684, 0.9384, 0.2566], ["O", 0.2511, 0.1904, 0.251], ["O", 0.1394, 0.1824, 0.8541], ["O", 0.5073, 0.0863, 0.6306], ["O", 0.7999, 0.203, 0.9693]]}, "structure_after_r2scan": {"lattice_angstrom": [[11.354, -0.144, 0.019], [-0.144, 11.41, 0.057], [0.019, 0.057, 11.627]], "sites_fractional": [["O", 0.6264, 0.0995, 0.8607], ["O", 0.8573, 0.3419, 0.5687], ["O", 0.0932, 0.4638, 0.4494], ["O", 0.2711, 0.6143, 0.5922], ["Al", 0.4181, 0.5957, 0.6459], ["Ga", 0.2397, 0.0323, 0.2172], ["Al", 0.3868, 0.9623, 0.4122], ["Al", 0.9473, 0.4048, 0.2207], ["O", 0.4713, 0.7079, 0.1909], ["O", 0.7168, 0.1673, 0.6035], ["Ga", 0.7738, 0.6574, 0.9084], ["Ga", 0.9732, 0.4669, 0.5671], ["Ga", 0.8964, 0.2012, 0.1103], ["O", 0.681, 0.7165, 0.5229], ["O", 0.0149, 0.5649, 0.6882], ["O", 0.0039, 0.1308, 0.6381], ["O", 0.9093, 0.6111, 0.5059], ["Al", 0.369, 0.5829, 0.181], ["Al", 0.1584, 0.8671, 0.3894], ["Al", 0.3345, 0.9572, 0.9819], ["O", 0.6307, 0.3175, 0.7672], ["Ga", 0.4246, 0.3337, 0.6218], ["Al", 0.6476, 0.2467, 0.9235], ["Al", 0.8075, 0.0587, 0.9194], ["O", 0.385, 0.0167, 0.8543], ["Al", 0.6196, 0.5915, 0.456], ["Ga", 0.8715, 0.174, 0.5617], ["Al", 0.2907, 0.1879, 0.4028], ["O", 0.466, 0.5943, 0.481], ["O", 0.6945, 0.6128, 0.3203], ["O", 0.318, 0.3249, 0.4984], ["O", 0.5194, 0.7137, 0.6706], ["O", 0.8543, 0.8093, 0.884], ["Al", 0.8064, 0.8684, 0.7373], ["O", 0.5218, 0.9112, 0.4521], ["Ga", 0.0348, 0.2501, 0.7473], ["O", 0.1398, 0.2055, 0.4604], ["O", 0.5535, 0.3043, 0.534], ["Al", 0.2055, 0.685, 0.7181], ["Ga", 0.3145, 0.5263, 0.9143], ["O", 0.0622, 0.194, 0.0946], ["O", 0.8208, 0.0211, 0.7764], ["O", 0.4692, 0.4645, 0.6995], ["Al", 0.1666, 0.3467, 0.5142], ["Al", 0.9084, 0.9185, 0.4638], ["Ga", 0.1092, 0.5566, 0.3145], ["Ga", 0.9443, 0.7095, 0.6321], ["O", 0.3515, 0.6279, 0.795], ["Ga", 0.2603, 0.2888, 0.8763], ["O", 0.0789, 0.7708, 0.0741], ["O", 0.1379, 0.6512, 0.8638], ["O", 0.0892, 0.7801, 0.6715], ["O", 0.3109, 0.8081, 0.9595], ["O", 0.7133, 0.6505, 0.0543], ["O", 0.534, 0.2275, 0.0234], ["O", 0.8748, 0.0698, 0.4373], ["O", 0.276, 0.5971, 0.0551], ["O", 0.1128, 0.9333, 0.2541], ["Ga", 0.6543, 0.0632, 0.7095], ["O", 0.6884, 0.4001, 0.9474], ["Ga", 0.4501, 0.3473, 0.0667], ["Al", 0.1773, 0.2859, 0.1508], ["Ga", 0.4184, 0.7819, 0.8219], ["O", 0.6631, 0.1603, 0.3768], ["O", 0.8887, 0.2724, 0.2794], ["O", 0.2404, 0.0241, 0.4173], ["O", 0.2204, 0.0402, 0.6544], ["Al", 0.5788, 0.4496, 0.8369], ["O", 0.8881, 0.8172, 0.3492], ["O", 0.7186, 0.969, 0.0108], ["O", 0.4418, 0.4537, 0.1772], ["O", 0.6763, 0.5082, 0.577], ["O", 0.1035, 0.9315, 0.8842], ["O", 0.6632, 0.9066, 0.6782], ["Ga", 0.1615, 0.9114, 0.7399], ["O", 0.95, 0.354, 0.8345], ["O", 0.4274, 0.1224, 0.4212], ["O", 0.296, 0.8156, 0.4377], ["Ga", 0.6412, 0.6866, 0.1813], ["Al", 0.8, 0.1505, 0.3251], ["O", 0.0601, 0.934, 0.4863], ["O", 0.8993, 0.3699, 0.0838], ["Al", 0.673, 0.6382, 0.6697], ["O", 0.9405, 0.5494, 0.2754], ["O", 0.3494, 0.2488, 0.7451], ["O", 0.9427, 0.0292, 0.9909], ["O", 0.0938, 0.7259, 0.3243], ["Ga", 0.3231, 0.659, 0.4412], ["Al", 0.7675, 0.9343, 0.1482], ["Al", 0.0154, 0.813, 0.2155], ["O", 0.8043, 0.7031, 0.72], ["Ga", 0.9691, 0.8611, 0.9818], ["Al", 0.8438, 0.3975, 0.9465], ["Al", 0.1919, 0.7147, 0.9929], ["Al", 0.4869, 0.8689, 0.1865], ["O", 0.1075, 0.4088, 0.2147], ["O", 0.816, 0.0756, 0.1948], ["O", 0.6508, 0.5848, 0.814], ["Ga", 0.58, 0.8315, 0.5664], ["Al", 0.1232, 0.0696, 0.5351], ["O", 0.191, 0.4336, 0.8606], ["O", 0.2964, 0.8228, 0.7248], ["Ga", 0.6899, 0.3457, 0.6172], ["O", 0.8802, 0.8643, 0.6004], ["O", 0.276, 0.5852, 0.3068], ["O", 0.8956, 0.547, 0.9182], ["O", 0.6429, 0.8558, 0.2071], ["O", 0.0957, 0.3574, 0.6444], ["Al", 0.5636, 0.1558, 0.4876], ["Ga", 0.5722, 0.9657, 0.9428], ["O", 0.23, 0.0336, 0.0579], ["O", 0.5575, 0.8236, 0.8783], ["O", 0.448, 0.4398, 0.9268], ["Ga", 0.8538, 0.6564, 0.3651], ["O", 0.2844, 0.3003, 0.036], ["O", 0.4667, 0.955, 0.0624], ["Ga", 0.0353, 0.5111, 0.8374], ["Ga", 0.0969, 0.0811, 0.974], ["Ga", 0.3684, 0.0881, 0.7175], ["O", 0.8908, 0.8475, 0.1313], ["O", 0.3742, 0.943, 0.2585], ["O", 0.2547, 0.1942, 0.2513], ["O", 0.1369, 0.1824, 0.8529], ["O", 0.5051, 0.0865, 0.6321], ["O", 0.8001, 0.2061, 0.9673]]}, "notes_on_the_results": {"known_limit": "Against 12 measured cases on GaN and SiC, ten of this method's conduction edges were within about 0.8 eV, as often high as low. MgO's was about 3 eV too low, and that of an oxide of Al and Ti 1.5 eV too high. So a change in the barrier for electrons between insulators was no better than predicting none. "}, "run_times": ["r²SCAN and HSE06 on the channel's crystal in our DFT code (4 atoms): 11 s on 16 vCPUs (Intel Xeon).", "melt, quench and vibrations of the glass with PET-MAD, 6 runs (125 atoms): 2,563 to 3,198 s each on 4 vCPUs (AMD EPYC).", "r²SCAN relaxation of the glass in our DFT code, 6 runs (125 atoms): 83 to 258 s each on 16 vCPUs (AMD EPYC).", "levels of the glass in our DFT code, once with HSE06 and twice with dielectric-dependent PBE0, 6 runs (125 atoms): 264 to 330 s each on 16 vCPUs (AMD EPYC).", "melt and quench of the insulator on the channel with PET-MAD, 10 runs (307 atoms): 721 to 1,979 s each on 16 vCPUs (AMD EPYC, Intel Xeon).", "r²SCAN relaxation of the stack in our DFT code, 10 runs (397 atoms): 374 to 680 s each on 16 vCPUs (AMD EPYC, Intel Xeon)."]}